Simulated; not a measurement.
{"property": "capture of carriers at a defect's level", "host": "monoclinic ZrO₂", "formula": "ZrO2", "space_group": "P2_1/c", "defect": "Ir on a site of Zr", "symbol": "Ir_Zr", "level": "(+3/+2)", "series": ["Capture at the levels of Ir_Zr in monoclinic ZrO₂", "Capture at the (+3/+2) level of Ir_Zr in monoclinic ZrO₂, alone and with a neighbouring defect", "Capture at the (+3/+2) level of defects on a site of Zr in monoclinic ZrO₂", "Capture at the (+3/+2) level of Ir on a cation's site, in several hosts"], "method": "Every value is calculated by DFT, and not measured, in our plane-wave PAW DFT code. Each is under its method's name: the screened hybrid HSE06; DD-r²SCAN, which is r²SCAN with a share of 1/ε∞ = 0.206 of unscreened exact exchange; the middle-range hybrid HISS; or plain r²SCAN, whose gap is too narrow. The cell has 144 sites, on r²SCAN's lattice, with one mean-value k-point and smooth cutoffs centred on 510 eV (HSE06 and HISS) and 570 eV (DD-r²SCAN and r²SCAN). Each charge's start came from a search of many sites, shapes and spins in r²SCAN and HSE06. HSE06 relaxed those starts. To find two states that a downhill path joins, one charge's structure is then given the other charge and relaxed. Each method relaxed both states at those spins, and followed each along the line through the minima, with closed shells kept unpolarised. Lower electronic states were searched for at both minima's structures, and not at the other points. The points take a looser SCF tolerance than the default, which moved a test's energy by under 0.2 meV. Where the carrier leaves its orbital on the defect, the difference of the two curves is extended as a straight line. Levels have Kumagai and Oba's correction (Phys. Rev. B 89, 195205), and count from that method's own band edges. The ions beyond the cell are added, as a second vibration that a point charge displaces, to the relaxation energies, Huang–Rhys factors, light, barriers and cross-sections. Cross-sections follow Alkauskas, Yan and Van de Walle (Phys. Rev. B 90, 075202), on each method's anharmonic curves. All take HSE06's electron–phonon coupling with the bands within 26 meV of the edge, uncorrected for the cell's charge, and a point charge's Sommerfeld factor at HSE06's harmonic mean mass. That analysis is by our own code. There is no spin–orbit coupling, dispersion term, vibrational entropy or narrowing of the gap by vibrations.", "lab_check": {"result": "This kind missed most of the marks that were set before it was compared with measurements. Only its levels passed. The figures are HSE06's, mostly for Si, Ge and GaN, and no gate oxide or silicon nitride was checked.", "levels": "Passed in HSE06 and DD-r²SCAN, and missed in the other two. 55 of 57 were found, and missed by 0.13 eV on average (10% of the gap), and by up to 0.67. DD-r²SCAN's missed by 0.13, HISS's by 0.18 and r²SCAN's by 0.28. Differences within a host missed by 0.14 eV, which is 90% of their mean size, though those over 0.2 eV had the right sign in 93% of pairs. The only three in oxides (Ga₂O₃ and ZnO) were all about 0.4 eV too shallow (34 to 71% of their depth). HSE06's gaps of GaN and AlN are 8% too narrow, and the other hybrids' 5 to 16% too wide. Oxides' gaps may be further off.", "relaxation_energies": "Missed. 20 were too large by 0.17 eV on average (53% of the measured mean), as an offset and not a factor, and the other hybrids' were larger still. In GaN about 0.07 eV of that comes from how the measured ones are defined. Changes within a host were good to 28%, and those over 0.1 eV had the right sign in 96% of pairs. Ten phonon energies were 37% too low, largely as they leave out the ions beyond the cell.", "light": "Missed. All 16 energies were too low, by 0.45 eV on average (17%; DD-r²SCAN's missed by 12% and HISS's by 11%) and by up to 1.3 in ZnO, though changes over 0.2 eV within a host all had the right sign. Ten widths in GaN were within 11% on average, but their order was unreliable.", "cross_sections": "Missed badly. 30 of 44 got a value. The 16 that release under three times their relaxation energy were off by a median factor of 10, and by up to 10⁵. The other 14 were off by a median factor of about 6,000, and by up to 10¹⁰ or more, nearly all too low, as were all 7 at attractive centres.", "barriers": "Missed. The cross-sections' own had a value for only 11, which missed by 0.02 eV on average, or as much as their size. Of the 16 classical barriers on the curves, 8 were under 0.1 eV, and the rest were 0.12 to 2.3 eV. So a high barrier or a small cross-section here doesn't show that the real capture is slow."}, "known_error": "A random sample, of 69 levels of 25 defects, was repeated in HSE06 in a cell about twice as large, at one k-point. In gaps over 2 eV the levels moved by 0.3% of the gap on average, the relaxation energies by 1.5% of their mean and the barriers by 5% of theirs. In narrower gaps those were 1.3%, 7% and 27%, the last mostly in a few cases. Cross-sections typically moved under twofold, but at worst by over 10⁵ (in Ge). By the later, fuller set of those repeats, about one in nine distances between the minima, and one in seven Huang–Rhys factors, moved by 10% or more. Searching 26 crossings in all coordinates changed their barriers by about 20% of their mean, and lowered 5 by over 0.1 eV. In a small cell, VASP's HSE06 repeated 172 sums of the two relaxation energies to 0.3% of their mean in the wider gaps, and to 0.5% in the narrower. In one more it ended in another electronic state, and was 55% higher. A barrier that rests on an extended curve is rough. Searching 47 defects again, with three times the random moves, found a state that was over 0.1 eV lower at 5 of their 154 stable charges (3%), all in oxides.", "definitions": "Q is the mass-weighted distance along the straight line from the higher charge's minimum (x = 0) to the lower's (x = 1). A charge's relaxation energy is its energy at the other's structure above its own minimum. Its phonon energy is from the cell's curvature along Q about that minimum, and its Huang–Rhys factor counts the phonons in its relaxation. A barrier on the curves is the least classical energy at which the two states meet, with the carrier at its band's edge. Tunnelling or a crossing off the line can make a real activation energy far lower, and a repulsive centre's field adds to it. Marcus's is (released − λ)²/4λ, for the mean relaxation energy λ, where the two are within twofold. A capture is inverted if it releases more than the final charge's relaxation energy. Light's energies are vertical ones, between the level and that band's edge. They're given where they lie in the gap and both charges keep the carrier on the defect, and don't show that it glows. A width is at half height, for a Gaussian. It takes one vibration along the line for all those in the cell, and so is narrower than they would give wherever soft and stiff ones both take part. A cross-section is for direct capture by many phonons alone, into one final structure, and is the coefficient over √(3kT/m), with the density-of-states mass. It leaves out capture through excited or hydrogen-like states, other vibrations, Auger capture and light, so a real one can be far larger. The carrier is taken to be in its band, though many oxides trap holes by themselves. A host's atom between the sites, with an empty site beside it, has sometimes just swung aside by about 1 Å, with its bonds whole. A small v is a vacancy.", "notes_with_values_in_HSE06_unless_they_name_another_method": ["In this host HSE06 traps a hole with no defect, about 0.18 eV from its band's edge. So a defect binds one only by as much as its level is deeper than that.", "Some of these results are doubtful; see the notes after them."], "band_gap_eV": {"HSE06": 5.29, "DD-r²SCAN": 6.01, "HISS": 6.14, "r²SCAN": 4.15}, "level_above_valence_band_eV": {"HSE06": 0.29, "DD-r²SCAN": 0.69, "HISS": 0.77, "r²SCAN": -0.31}, "distance_between_the_minima_u½Å": {"HSE06": 2.5, "DD-r²SCAN": 2.55, "HISS": 2.64, "r²SCAN": 2.12}, "longest_move_of_an_atom_Å": {"HSE06": 0.14, "DD-r²SCAN": 0.14, "HISS": 0.15, "r²SCAN": 0.17}, "part_of_each_relaxation_energy_from_ions_beyond_the_cell_eV": 0.27, "states": [{"charge": 3, "net_spin_μB": 4, "structure_in_HSE06": "One Ir lies on a 7-fold site of Zr, with 6 O at 1.86 to 2.00 Å.", "relaxation_is_a_rough_one_from_an_extended_curve_in": "HSE06, DD-r²SCAN and r²SCAN", "relaxation_energy_eV": {"HSE06": 1.02, "DD-r²SCAN": 1.14, "HISS": 1.28, "r²SCAN": 0.81}, "phonon_energy_meV": {"HSE06": 33, "DD-r²SCAN": 34, "HISS": 35, "r²SCAN": 29}, "Huang_Rhys_factor": {"HSE06": 26.0, "DD-r²SCAN": 29.0, "HISS": 32.0, "r²SCAN": 22.0}}, {"charge": 2, "net_spin_μB": 3, "structure_in_HSE06": "One Ir lies 0.30 Å from a 7-fold site of Zr, with 6 O at 1.86 to 2.01 Å.", "relaxation_energy_eV": {"HSE06": 1.19, "DD-r²SCAN": 1.26, "HISS": 1.36, "r²SCAN": 0.95}, "phonon_energy_meV": {"HSE06": 37, "DD-r²SCAN": 37, "HISS": 38, "r²SCAN": 36}, "Huang_Rhys_factor": {"HSE06": 28.0, "DD-r²SCAN": 30.0, "HISS": 32.0, "r²SCAN": 22.0}}], "electron_capture": {"reaction": "Ir_Zr(+3) + e⁻ → Ir_Zr(+2)", "centre": "attractive", "energy_released_eV": {"HSE06": 5.0, "DD-r²SCAN": 5.32, "HISS": 5.37, "r²SCAN": 4.46}, "barrier_rests_on_an_extended_curve_in": "HSE06, DD-r²SCAN, HISS and r²SCAN", "barrier_on_the_curves_eV": {"HSE06": "over 2.5", "DD-r²SCAN": "over 2.5", "HISS": "over 2.5", "r²SCAN": "over 2.5"}, "Marcus's_barrier_eV": {"HSE06": "over 2.5", "DD-r²SCAN": "over 2.5", "HISS": "over 2.5", "r²SCAN": "over 2.5"}, "emitted_light_eV": {"HSE06": 3.81, "DD-r²SCAN": 4.06, "HISS": 4.01, "r²SCAN": 3.52}, "its_width_at_0_K_eV": {"HSE06": 0.55, "DD-r²SCAN": 0.56, "HISS": 0.58, "r²SCAN": 0.52}, "doubts_on_the_cross_section": "In HSE06 the capture releases over three times its relaxation energy, where one vibration gives far too little, and other routes usually take over. An attractive centre often captures much faster through its hydrogen-like states.", "direct_multiphonon_cross_section_at_300_K_cm²": {"HSE06": "under 1e-24", "DD-r²SCAN": "under 1e-24", "HISS": "under 1e-24", "r²SCAN": "under 1e-24"}, "in_HSE06": {"coupling_eV_per_u½Å": 0.0061, "coupling_taken_at": "Ir_Zr(+3)", "Sommerfeld_factor_at_300_K": 29.0}}, "hole_capture": {"reaction": "Ir_Zr(+2) + h⁺ → Ir_Zr(+3)", "centre": "repulsive", "energy_released_eV": {"HSE06": 0.29, "DD-r²SCAN": 0.69, "HISS": 0.77, "r²SCAN": -0.31}, "barrier_rests_on_an_extended_curve_in": "DD-r²SCAN and r²SCAN", "barrier_on_the_curves_eV": {"DD-r²SCAN": 0.05, "HISS": 0.06}, "Marcus's_barrier_eV": {"HSE06": 0.15, "DD-r²SCAN": 0.05, "HISS": 0.06, "r²SCAN": 0.4}, "absorbed_light_that_frees_the_carrier_eV": {"HSE06": 1.48, "DD-r²SCAN": 1.95, "HISS": 2.13, "r²SCAN": 0.64}, "doubts_on_the_cross_section": "A point charge overstates the repulsion of so heavy or weakly screened a carrier.", "direct_multiphonon_cross_section_at_300_K_cm²": {"HSE06": 7.1e-23, "DD-r²SCAN": 3.5e-21, "HISS": 2.6e-21, "r²SCAN": "under 1e-24"}, "its_range_among_the_hybrids_in_decades": 1.7, "in_HSE06": {"coupling_eV_per_u½Å": 0.0054, "coupling_taken_at": "Ir_Zr(+3)", "Sommerfeld_factor_at_300_K": 2.9e-05, "coefficient_at_300_K_cm³_per_s": 4.5e-16, "cross_section_cm²": {"150 K": "under 1e-24", "450 K": 1.1e-21}, "its_activation_energy_near_300_K_eV": 0.19}}, "agreement_between_methods": {"the_level_lies": {"in the gap's lower half": "HSE06, DD-r²SCAN and HISS", "outside the gap": "r²SCAN"}, "the_lower_barrier_on_the_curves_is": {"the hole's": "HSE06, DD-r²SCAN, HISS and r²SCAN"}, "the_electron's_capture_is": {"inverted": "HSE06, DD-r²SCAN, HISS and r²SCAN"}, "the_hole's_capture_is": {"not inverted": "HSE06, DD-r²SCAN, HISS and r²SCAN"}, "range_of_λ_among_the_hybrids_as_percent_of_its_mean": 18}, "atoms_in_HSE06": {"orbital_that_takes_the_carrier": "By Löwdin's projections at x = 0.5 and one k-point, which can make like atoms differ, it has 63% on O7 (mostly p) and 8% on O8 (mostly p), and 3% on the half of the atoms that is furthest from the defect.", "bonds_and_near_distances_that_change_most_Å_from_+3_to_+2": ["O7–Zr2 2.205 → 2.044", "O4–O7 2.51 → 2.63", "O7–Zr3 2.173 → 2.069", "O7–Zr1 2.238 → 2.142", "O4–Zr5 2.758 → 2.666", "Zr3–O9 2.084 → 2.161", "Zr4–O2 2.486 → 2.409"], "columns": "atom | place at x = 0, in Å from the defect's middle | move to x = 1, in Å | moments at x = 0 and 1, in μB | Bader charges likewise", "nearest_atoms": ["Ir1 | 0.00 0.00 0.00 | -0.02 0.01 0.00 | 1.61 1.61 | 2.39 2.39", "O1 | -1.56 1.01 -0.06 | -0.02 0.03 -0.03 | 0.29 0.26 | -1.05 -1.07", "O2 | -0.84 -1.37 0.97 | -0.08 0.03 -0.05 | 0.38 0.38 | -1.01 -1.00", "O3 | -0.69 -0.74 -1.63 | -0.01 0.02 -0.02 | 0.14 0.12 | -1.14 -1.15", "O4 | 0.76 0.97 1.50 | -0.05 0.08 -0.03 | 0.28 0.22 | -1.12 -1.15", "O5 | 1.53 -1.13 -0.55 | -0.03 0.02 -0.02 | 0.13 0.13 | -1.20 -1.21", "O6 | 1.04 1.39 -0.99 | 0.01 0.01 -0.02 | 0.06 0.05 | -1.24 -1.25", "O7 | 1.44 -1.36 2.15 | -0.06 -0.04 0.02 | 0.75 0.00 | -0.84 -1.33", "Zr1 | 2.35 -2.77 0.68 | -0.06 0.06 0.08 | 0.01 0.01 | 2.74 2.75", "Zr2 | -0.37 -2.31 2.98 | 0.08 0.04 -0.01 | 0.01 0.01 | 2.74 2.73", "Zr3 | 1.92 0.35 3.40 | -0.03 -0.11 -0.07 | 0.01 0.01 | 2.74 2.74", "Zr4 | -2.90 -2.73 0.65 | 0.02 0.01 0.01 | 0.01 0.01 | 2.73 2.73", "Zr5 | -0.44 2.99 2.93 | 0.02 -0.02 -0.01 | 0.00 0.00 | 2.71 2.72", "O8 | 3.06 -3.39 2.58 | 0.08 -0.10 -0.02 | 0.07 0.00 | -1.30 -1.32", "O9 | 2.65 1.02 5.23 | -0.01 -0.03 -0.02 | 0.00 0.00 | -1.33 -1.33"]}, "curves_in_HSE06": {"columns": "x | Q in u½Å | the cell's energy in eV above its own minimum, of Ir_Zr(+3) | of Ir_Zr(+2). Brackets mark a point that the curve leaves out, as one charge's electrons are changing their state there or before it, and a dash one that wasn't obtained.", "points": ["-1.82 | -4.55 | 2.590 | –", "-1.33 | -3.32 | 1.395 | –", "-0.86 | -2.16 | 0.598 | –", "-0.42 | -1.05 | 0.142 | (1.473)", "0.00 | 0.00 | 0.000 | 0.918", "0.25 | 0.63 | 0.050 | 0.529", "0.50 | 1.25 | 0.197 | 0.240", "0.75 | 1.88 | 0.429 | 0.061", "1.00 | 2.50 | (0.606) | 0.000", "1.38 | 3.45 | (0.744) | 0.149", "1.76 | 4.40 | (1.184) | 0.613", "2.13 | 5.33 | (1.957) | 1.415", "2.51 | 6.27 | (3.128) | 2.618"]}, "host_crystal": {"primitive_cell_Å": ["5.1534 0.0000 -0.0098", "0.0000 5.2249 0.0000", "-0.8617 0.0000 5.2606"], "supercell_matrix": [[-1, -2, -1], [1, -2, 1], [-2, 1, 1]], "nearest_image_Å": 12.5, "means_over_directions_in_r²SCAN": {"optical_permittivity": 4.86, "static_permittivity": 20.1, "mean_longitudinal_optical_phonon_meV": 87}, "masses_of_one_band_and_valley_in_HSE06": {"electron": {"density_of_states": 3.1, "harmonic_mean": 1.4}, "hole": {"density_of_states": 3.3, "harmonic_mean": 2.6}}}, "notes_on_the_results": {"notes_with_values_in_HSE06_unless_they_name_another_method": ["In the search for starts Ir_Zr(+3) had another spin within 0.1 eV, so its spin is undecided.", "In r²SCAN the level lies outside the gap, so one of the two charges would give up its carrier to a band.", "With no defect, this host traps two holes in HSE06 as an O–O bond, and this level is little deeper than that, if at all. "]}, "run_times": ["HSE06 relaxation and search for lower electronic states in our DFT code, 3 runs (144 atoms): 28 to 34 s each on one H100.", "HSE06 in our DFT code: both charges' relaxations, the points of both curves, and the searches for lower electronic states (144 atoms): 257 s on one H100.", "HSE06 relaxation of the perfect supercell, and band edges in the primitive cell, in our DFT code (144 atoms): 16 s on one H200.", "HSE06 electron–phonon couplings with the band edges in our DFT code (144 atoms): 122 s on one H100.", "DD-r²SCAN in our DFT code: both charges' relaxations, the points of both curves, and the searches for lower electronic states (144 atoms): 289 s on one H100.", "DD-r²SCAN relaxation of the perfect supercell, and band edges in the primitive cell, in our DFT code (144 atoms): 15 s on one H200.", "HISS in our DFT code: both charges' relaxations, the points of both curves, and the searches for lower electronic states (144 atoms): 257 s on one H100.", "HISS relaxation of the perfect supercell, and band edges in the primitive cell, in our DFT code (144 atoms): 33 s on one H200.", "r²SCAN in our DFT code: both charges' relaxations, the points of both curves, and the searches for lower electronic states (144 atoms): 1,164 s on 32 vCPUs (AMD EPYC 9755).", "r²SCAN relaxation of the perfect supercell, and band edges in the primitive cell, in our DFT code (144 atoms): 18 s on 32 vCPUs (Intel Xeon)."]}